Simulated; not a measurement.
{"formula": "Mn2CrSe4", "space_group": "P-1", "property": "relaxed structure and formation energy", "method": {"name": "r²SCAN", "program": "dft", "known_error": "On magnetic metals in our tests, it missed measured formation enthalpies by 0.08 eV per atom and volumes by 2% on average. Its competing phases and elements may have used any of our builds. Put on one zero, their energies agreed within 0.13 meV per atom in nine of ten, but about one magnetic run in fifty ended in another state."}, "notes": ["A learned potential took the relaxation's first steps, and DFT finished it. No distortion of lower symmetry was looked for, except any that an order of spins or orbitals brings, so the crystal may be unstable against one.", "The hull is built from a list of measured and predicted phases of these elements, in the same method. Most of those were relaxed by a learned potential and then loosely by DFT, which in a few left the potential's cell as it was.", "In our tests the cohesive energies of 22 transition metals missed by 0.4 eV per atom on average, and a compound carries its elements' errors in proportion.", "The states at the Fermi level are averaged over about 0.1 eV.", "A label such as Se1 counts that element's sites, in the structure's order.", "Without a U, r²SCAN can turn an insulating sulfide or selenide with moments into a metal, as r²SCAN did GaV₄S₈ in our tests, though most such metals had no gap in HSE06 either.", "r²SCAN can give a metal moments that are too large, or that the real one lacks, and can choose the wrong order."], "caution": "Some of these results are doubtful; see the notes after them.", "values": {"formation_energy_eV_per_atom": -0.805, "energy_above_hull_meV_per_atom": 58, "cohesive_energy_eV_per_atom": 3.67, "band_gap_eV": 0.0, "states_at_fermi_level_per_eV_per_atom": 0.16, "unenhanced_sommerfeld_coefficient_mJ_per_K2_per_mol_of_atoms": 0.37, "density_g_per_cm3": 5.61, "volume_Å3_per_atom": 20.21, "magnetic_order": "antiferromagnetic", "kind_of_order_is_decided_in_this_method": false, "net_moment_μB_per_formula_unit": 0.0, "dimensions_of_bonding": 3, "is_polar": false, "nearest_neighbours_Å": {"Mn–Se": 2.49, "Cr–Se": 2.53}, "neighbours": {"Mn": "6 Se (5 at 2.49 to 2.62 and 1 at 3.01 Å) [MnSe₆ octahedron, uneven bonds, angles 79 to 99°]", "Cr": "6 Se (2 at 2.53, 2 at 2.58 and 2 at 2.60 Å) [CrSe₆ octahedron, angles 87 to 93°]", "Se1": "3 Mn (1 at 2.49, 1 at 2.54 and 1 at 2.60 Å) and 1 Cr at 2.53 Å", "Se2": "2 Cr at 2.58 and 2.60 Å and 3 Mn (2 at 2.62 and 1 at 3.01 Å)"}, "shortest_distances_of_other_pairs_Å": {"Mn–Cr": 3.19, "Mn–Mn": 3.37, "Cr–Cr": 3.76}, "lowest_mixture_of_other_formulas": [{"formula": "MnCr2Se4", "space_group": "Fd-3m", "share_of_atoms": 0.5, "formation_energy_eV_per_atom": -0.9, "structure_is_by_analogy": true}, {"formula": "MnSe", "space_group": "F-43m", "share_of_atoms": 0.286, "formation_energy_eV_per_atom": -0.94, "structure_is_from": "the Materials Project"}, {"formula": "MnSe2", "space_group": "P-3m1", "share_of_atoms": 0.214, "formation_energy_eV_per_atom": -0.675, "structure_is_by_analogy": true}], "energy_above_that_mixture_meV_per_atom": 58}, "structure": {"cell": {"a": 3.763, "b": 6.455, "c": 6.724, "alpha": 63.99, "beta": 74.96, "gamma": 86.47}, "sites": [["Mn", "2i", 0.2938, 0.302, 0.46], ["Cr", "1a", 0, 0, 0], ["Se", "2i", 0.1045, 0.4341, 0.776], ["Se", "2i", 0.3794, 0.0244, 0.263]], "relaxed_in": "r²SCAN", "before_relaxation": {"source": "a calculated one from the Alexandria database", "space_group": "C2/m", "cell": {"a": 13.066, "b": 3.733, "c": 6.449, "beta": 117.11}, "sites": [["Mn", "4i", 0.2639, 0, 0.2884], ["Cr", "2a", 0, 0, 0], ["Se", "4i", 0.1134, 0, 0.4451], ["Se", "4i", 0.3664, 0, 0.0201]]}}, "notes_on_the_results": {"notes": ["The crystal's relaxation began in space group C2/m with 7 atoms in the primitive cell, and didn't keep that symmetry.", "Through its 6 Se, Mn shares a face with 1 Cr, edges with 6 Mn, and corners with 6 Cr. Through its 6 Se, Cr shares faces with 2 Mn, edges with 2 Cr, and corners with 12 Mn.", "The formation energy is relative to antiferromagnetic δ-Mn (lower in r²SCAN than its usual form), antiferromagnetic bcc Cr and trigonal Se.", "Another structure of this formula, one built by analogy with a form of Mn₂CrO₄, in space group Imma, lies 38 meV per atom below the crystal. That structure has a formation energy of −0.843 eV per atom and 22.1 Å³ per atom, and is listed with 14 atoms in its primitive cell. On its own mesh of k-points, that structure's gap is zero in r²SCAN (a full calculation may find another magnetic order, and a gap that differs by about 1 eV).", "The MnSe in the mixture lies 40 meV per atom below its usual form, which is in space group Fm-3m (COD 1541251).", "The MnSe₂ in the mixture lies 46 meV per atom below a measured form, which is in space group Pa-3 (COD 1010097).", "The magnetic order is undecided, since the lowest states are too close to rank with confidence.", "Against the structure on which the magnetic orders were first compared, the lowest one's relaxation strains the crystal by up to 4.4% and shifts atoms by up to 0.11 Å.", "It has no gap, as the valence and conduction bands overlap, by at least 0.28 eV."]}, "run_times": {"relaxation_and_ground_state": ["The learned potential PET-OMat, first guess at the structure, which DFT may not use (7 atoms): 9 s on 4 vCPUs (AMD EPYC).", "r²SCAN single point, 9 runs (7 atoms, spin-polarised): from 7 s (72 k-points) to 24 s (240 k-points, light settings) on 4 vCPUs (AMD EPYC), summing to 2.9 min.", "r²SCAN single point, 17 runs (spin-polarised): from 11 s (14 atoms, 135 k-points, light settings) to 41 s (14 atoms, 336 k-points) on 16 vCPUs (AMD EPYC), summing to 5.6 min.", "r²SCAN relaxation, 6 runs (spin-polarised): from 20 s (7 atoms, 288 k-points, 7 steps) to 65 s (28 atoms, 72 k-points, 6 steps) on 16 vCPUs (AMD EPYC), summing to 3.5 min.", "r²SCAN single point with band energies, 3 runs (14 atoms, 336 k-points, spin-polarised): from 44 s (bands at 15 k-points) to 81 s (bands at 409 k-points) on 16 vCPUs (AMD EPYC), summing to 3.0 min.", "Together these used 3.4 vCPU-hours."]}}